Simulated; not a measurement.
{"material": "amorphous Si₄₄H₃₃N₂₃ at 2.417 g/cm³", "nominal_atomic_percent": {"H": 33.0, "N": 23.0, "Si": 44.0}, "how_its_cells_were_made": "Learned potentials (NEPs) cooled 6 melts of about 130 atoms (starting temperature 2900 to 3300 K) at 7.3 to 110 K/ps, at the stated density. Of several coolings of each, the amorphous one of lowest energy was annealed by the learned potential PET-MAD. The amorphous ones were 5 from NEP89 and 1 from the NEP fitted to PBEsol. VASP, in r²SCAN+rVV10 without spin, then relaxed each glass's atoms at 0 K. Springs hindered gas molecules from forming while it was hot. The density is an input. So fast a quench leaves far more dangling bonds than a real film has, and the composition may really crystallise or unmix.", "cell": "Number 1 of 6. One cell's values scatter about the glass's.", "atoms_in_the_cell": {"H": 44, "N": 30, "Si": 58}, "structure": {"method": "A learned potential's quench, last relaxed in r²SCAN+rVV10 by our DFT code.", "cubic_cell_side_angstrom": 11.288, "positions_angstrom": {"H": [[4.51, 10.63, 7.48], [10.22, 5.74, 2.01], [1.99, 5.65, 7.87], [0.16, 6.91, 2.53], [5.0, 0.93, 5.88], [7.18, 6.41, 1.72], [8.14, 2.03, 10.67], [6.37, 3.35, 6.54], [7.31, 9.49, 1.16], [5.82, 7.67, 0.85], [8.1, 4.98, 2.88], [9.14, 7.57, 1.69], [7.69, 7.96, 11.14], [2.53, 2.64, 0.04], [0.06, 6.5, 4.95], [1.62, 7.24, 6.1], [1.94, 7.21, 4.09], [3.74, 5.9, 6.28], [5.21, 5.76, 8.34], [0.27, 7.1, 8.61], [3.3, 0.32, 9.12], [10.34, 2.65, 5.8], [4.32, 4.21, 9.13], [10.89, 8.72, 1.66], [5.27, 10.08, 1.07], [4.0, 1.3, 11.06], [6.53, 1.94, 4.01], [6.05, 5.19, 2.93], [1.21, 4.6, 4.35], [0.26, 2.83, 3.39], [2.36, 4.47, 10.18], [6.48, 1.49, 7.16], [10.42, 1.54, 11.12], [9.97, 0.67, 9.72], [7.31, 11.08, 6.87], [3.09, 5.51, 4.25], [4.76, 0.86, 2.11], [7.4, 9.14, 6.97], [5.83, 1.62, 11.23], [4.78, 4.32, 5.1], [9.51, 7.91, 6.66], [5.13, 10.42, 10.1], [6.1, 9.26, 5.31], [8.89, 0.75, 7.7]], "N": [[1.79, 6.93, 10.63], [7.28, 0.04, 4.31], [0.33, 8.97, 4.41], [6.47, 2.95, 3.96], [0.38, 9.19, 7.19], [2.66, 9.38, 0.29], [9.14, 1.86, 3.61], [2.19, 1.82, 2.35], [4.79, 8.03, 7.24], [7.09, 7.41, 8.79], [4.39, 3.38, 2.23], [4.15, 8.39, 2.57], [9.26, 9.48, 8.62], [9.64, 10.44, 5.81], [3.98, 5.71, 0.69], [7.67, 0.7, 1.49], [0.46, 10.01, 9.96], [2.83, 9.52, 5.83], [0.48, 0.44, 4.19], [9.61, 10.52, 2.97], [8.71, 5.55, 11.17], [6.98, 3.6, 1.13], [9.43, 10.26, 0.13], [0.58, 11.03, 1.35], [2.69, 9.12, 8.71], [3.62, 5.79, 3.44], [2.68, 10.51, 3.02], [4.5, 7.52, 10.06], [1.9, 4.61, 1.45], [10.24, 7.78, 10.65]], "Si": [[7.15, 2.02, 0.49], [10.21, 2.89, 2.76], [9.94, 6.08, 5.04], [1.03, 7.92, 3.16], [2.92, 8.25, 10.24], [2.76, 1.13, 10.26], [8.23, 0.19, 5.81], [1.42, 0.35, 2.73], [1.85, 2.64, 8.68], [1.23, 10.0, 8.42], [1.52, 3.74, 5.52], [5.7, 9.16, 2.16], [7.22, 3.82, 9.05], [2.43, 5.47, 11.26], [10.7, 2.81, 0.51], [0.94, 4.62, 7.6], [4.65, 7.14, 3.63], [10.41, 10.11, 1.53], [8.9, 7.21, 0.27], [8.28, 7.69, 4.71], [5.95, 10.23, 4.19], [6.04, 3.78, 2.56], [4.09, 3.06, 8.2], [7.11, 4.84, 11.14], [9.97, 9.25, 7.05], [3.88, 1.85, 2.78], [2.69, 9.05, 2.02], [3.83, 1.48, 5.12], [9.55, 5.0, 3.09], [8.98, 2.31, 5.3], [7.55, 9.07, 8.44], [7.17, 3.74, 5.35], [9.45, 3.5, 8.62], [7.77, 5.95, 7.99], [1.51, 10.67, 11.2], [7.77, 10.66, 0.35], [0.94, 0.86, 7.58], [6.47, 10.87, 9.65], [9.98, 5.29, 7.26], [1.29, 8.65, 5.82], [10.08, 1.3, 8.39], [5.3, 6.55, 0.02], [3.5, 4.83, 2.08], [1.33, 1.37, 5.4], [10.13, 4.71, 10.52], [10.14, 9.4, 10.1], [1.59, 2.94, 1.16], [6.92, 7.29, 2.9], [3.8, 3.65, 5.97], [8.37, 0.47, 3.03], [3.55, 10.43, 4.51], [10.63, 10.39, 4.39], [4.84, 6.88, 5.92], [7.03, 6.03, 5.77], [5.36, 7.19, 8.62], [0.15, 6.73, 10.03], [3.75, 9.36, 7.33], [6.06, 1.79, 8.53]]}}, "density": {"method": "It's an input.", "g_per_cm3": 2.42}, "pressure": {"method": "The static pressure at that density, in r²SCAN+rVV10 by our DFT code.", "known_error": "It was within 1.5 GPa of VASP's in 19 films. It depends on the quench, and isn't a prediction of a deposited film's stress.", "gpa": 5.2}, "thermal_conductivity": {"method": "Calculated by the harmonic theory of Allen and Feldman, in r²SCAN+rVV10 without spin, by our plane-wave PAW DFT code. That relaxed the cell's atoms again at its volume, to 0.003 eV/Å, and found its force constants by perturbation theory, at 500 eV and the k-point (¼, ¼, ¼). They were interpolated to 4×4×4 wavevectors, with the long-ranged forces of the Born charges. A mode's diffusivity sums its couplings to the others by the heat flux, and we gave that sum's delta function a Gaussian's standard deviation of 1.5 meV, which is four spacings of the lower half of the modes. The modes have Bose–Einstein statistics, and the structure is frozen at every temperature. Anharmonicity, the long free paths of sound waves, any electrons' heat and a film's interfaces are left out.", "known_error": "It failed its check, and can read far too low. For 17 films of silicon nitride, silicon and carbon at room temperature, it gave a median 0.7 of the measured value, and 0.4 to 1.0 for eight in ten. It told them apart no better than one constant does. Hydrogenated silicon came out at a third of the measured value, and a bulk diamond-like carbon at under a tenth. Three carbon films read 0.8 to 1.5 at room temperature, and 0.4 to 0.9 at 100 K.", "cautions": ["Some of these results are doubtful; see the notes after them."], "at_300_k_w_per_m_k": 0.8, "along_x_y_and_z_at_300_k_w_per_m_k": [0.803, 0.731, 0.866], "by_temperature_w_per_m_k": {"100 K": 0.388, "150 K": 0.547, "200 K": 0.659, "250 K": 0.74, "300 K": 0.8, "400 K": 0.879, "500 K": 0.926, "600 K": 0.956}, "notes_on_the_results": {"cautions": ["In this cell, halving or doubling the Gaussian changes the value at 100 K by 12%."]}}, "dielectric_response": {"method": "Perturbation theory in r²SCAN+rVV10 by our DFT code, on a shifted 2×2×2 mesh, with the ions' part from the harmonic modes at Γ. One soft mode can dominate that part in a cell.", "known_error": "These weren't checked against measurements, and defect levels in a quenched cell's gap can inflate them. In 16 cells the electronic constant was a median 7% above that of a method in VASP, and the static one 11%.", "electronic_dielectric_constant": 7.89, "static_dielectric_constant": 11.9, "mean_born_charges_e": {"H": -0.53, "N": -2.83, "Si": 1.86}}, "run_times": ["r²SCAN+rVV10 relaxation, perturbation theory with a field and Allen–Feldman sums in our DFT code (132 atoms): 946 s on 16 vCPUs (AMD EPYC)."]}